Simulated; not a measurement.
{"formula": "BaSrTi2N4", "space_group": "P4mm", "property": "Seebeck coefficient against doping and temperature", "of": {"carriers": "electrons"}, "method": {"name": "Boltzmann equation at a constant relaxation time, on HSE06's bands with spin–orbit coupling, as our own script fitted them to its levels and r²SCAN's", "program": "The DFT code and BoltzTraP2 26.3.1", "known_error": "In our only tests with gaps over 1 eV in r²SCAN, on three oxides and TiCoSb, whose gaps reach 2.2 eV, it fell short of all 14 measured coefficients, typically by a third."}, "notes": ["Each mass is that of one parabolic band with as many electrons and the same conductivity or Seebeck coefficient.", "While one sign of carrier conducts, the coefficient depends on how the relaxation time changes with energy, and not on its length. The second set of values has scattering in proportion to the density of states, which in doped crystals missed measurements by more, nearly always falling short, and sometimes had the wrong sign.", "The highest power factor is sought among the dopings of 10¹⁷ to 10²¹ per cm³ that give the coefficient the carriers' own sign, and leave the Fermi level within 0.5 eV of the gap.", "Doping only moves the Fermi level in the static crystal's bands, which is crude at 10²¹ per cm³. Phonon drag and polarons are left out, and whether the crystal can be so doped or so heated isn't calculated.", "The remaining notes are on the crystal's structure and ground state.", "The gap in r²SCAN is typically 20 to 30% too narrow, by our tests."], "caution": "Some of these results are doubtful; see the notes after them.", "structure": {"cell": {"a": 3.935, "c": 7.887}, "sites": [["Ba", "1a", 0, 0, 0], ["Sr", "1b", 0.5, 0.5, 0.3329], ["Ti", "1a", 0, 0, 0.5777], ["Ti", "1b", 0.5, 0.5, 0.743], ["N", "1a", 0, 0, 0.3464], ["N", "1b", 0.5, 0.5, 0.973], ["N", "2c", 0.5, 0, 0.6579]], "relaxed_in": "r²SCAN", "starting_structure": "a calculated one from the Open Quantum Materials Database"}, "values": {"net_doping_per_cm3": [1e+18, 1e+19, 1e+20, 1e+21], "seebeck_coefficient_microvolt_per_K": {"300 K": [-465, -267, -81, null], "600 K": [-525, -327, -133, null], "900 K": [-561, -363, -167, null]}, "seebeck_coefficient_with_scattering_by_density_of_states_microvolt_per_K": {"300 K": [-460, -262, -75, null], "600 K": [-517, -319, -123, null], "900 K": [-550, -352, -155, null]}, "seebeck_coefficient_by_axis_microvolt_per_K": {"a": {"300 K": [-465, -267, -81, null], "600 K": [-525, -327, -133, null], "900 K": [-561, -363, -167, null]}, "c": {"300 K": [null, null, null, null], "600 K": [null, null, null, null], "900 K": [null, null, null, null]}}, "conductivity_over_relaxation_time_1e18_per_ohm_m_s": {"300 K": [0.082, 0.81, 7.7, null], "600 K": [0.078, 0.77, 7.4, null], "900 K": [0.074, 0.74, 7.1, null]}, "conductivity_over_relaxation_time_by_axis_1e18_per_ohm_m_s": {"a": {"300 K": [0.12, 1.2, 12, null], "600 K": [0.12, 1.2, 11, null], "900 K": [0.11, 1.1, 11, null]}, "c": {"300 K": [null, null, null, null], "600 K": [null, null, null, null], "900 K": [null, null, null, null]}}, "undoped_seebeck_coefficient_microvolt_per_K": {"900 K": -473}, "undoped_seebeck_coefficient_with_scattering_by_density_of_states_microvolt_per_K": {"900 K": -1021}, "undoped_seebeck_coefficient_by_axis_microvolt_per_K": {"a": {"900 K": -482}, "c": {"900 K": null}}, "undoped_conductivity_over_relaxation_time_1e18_per_ohm_m_s": {"900 K": 0.00019}, "undoped_conductivity_over_relaxation_time_by_axis_1e18_per_ohm_m_s": {"a": {"900 K": 0.00029}, "c": {"900 K": null}}, "undoped_carriers_of_each_sign_per_cm3": {"900 K": 1900000000000000.0}, "fermi_level_above_the_conduction_band_bottom_eV": {"300 K": [-0.09, -0.02, 0.08, null], "600 K": [-0.21, -0.09, 0.07, null], "900 K": [-0.35, -0.17, 0.05, null]}, "conductivity_mass_in_electron_masses": {"300 K": [0.34, 0.35, 0.36, null], "600 K": [0.36, 0.36, 0.38, null], "900 K": [0.38, 0.38, 0.4, null]}, "seebeck_mass_in_electron_masses": {"300 K": [0.8, 0.78, 0.6, null], "600 K": [0.64, 0.63, 0.56, null], "900 K": [0.56, 0.56, 0.51, null]}, "highest_power_factor_over_relaxation_time_1e10_W_per_m_K2_s": {"300 K": 7.3, "600 K": 14, "900 K": 20}, "doping_at_that_power_factor_per_cm3": {"300 K": 3e+19, "600 K": 6e+19, "900 K": 9e+19}, "seebeck_coefficient_at_that_power_factor_microvolt_per_K": {"300 K": -169, "600 K": -170, "900 K": -174}, "gap_of_these_bands_eV": 1.83}, "ground_state": {"method": "r²SCAN", "program": "dft", "energy_above_hull_meV_per_atom": 14, "magnetic_order": "none"}, "notes_on_the_results": {"notes": ["The bands are r²SCAN's, corrected by a fit to HSE06's own levels at 43 k-points. Near the edges the fit misses a point that is left out of it by about 2 meV, on average.", "The bands have a gap of 1.83 eV, against a gap of 1.09 eV in r²SCAN with spin–orbit coupling.", "Within 0.3 eV of their bottom, the conduction bands have minima at Γ (one valley).", "The sums count the calculated bands' states within 1.2 eV of the band edges, with BoltzTraP2's limit on the Fermi function's argument (fd._FD_XMAX) set to 60. For the second set, our script finds the mean squared velocity at each energy in bins of 0.005 meV, on up to eight randomly shifted k-meshes.", "BoltzTraP2 interpolated the bands from 279 k-points that symmetry leaves distinct, and misses further points near the edges by about 1 meV. As a check, the sums were repeated with those further points in the interpolation, with other random shifts. That changes the given tables of Seebeck coefficients and conductivities by 9% or less, with a coefficient's size taken as at least 86 μV/K and at most 500. Any that it changes by over 10%, or doesn't give, is null, as is an axis's coefficient wherever its conductivity is. So is any mass or power factor that rests on one, or itself changes by over 10%, or whose best doping isn't settled. The values along an axis are null wherever it conducts under 2% as well as the best, since the fit's errors of a few meV can exceed the bands' own dispersion along it.", "The undoped values hang on the gap, and the coefficient above all on the assumption that electrons and holes have the same relaxation time. At 900 K they hold only for a perfect crystal, since a real one's defects can outnumber so few carriers. At 300 and 600 K so few carriers cross the gap that they aren't given.", "A Seebeck coefficient is also null where the Fermi level would lie over 0.5 eV beyond the gap, which wasn't calculated.", "The values without an axis are for grains of all orientations side by side. It can conduct under 5% as well along c as it does at best, so the coefficient there is of little use."]}, "run_times": {"this_property": ["r²SCAN+SOC single point with band energies, 3 runs (8 atoms, 64 k-points): from 14 s (bands at 126 k-points) to 31 s (bands at 168 k-points) on 16 vCPUs, summing to 62 s.", "r²SCAN+SOC single point with band energies, 2 runs (8 atoms, 64 k-points): 16 s (bands at 12 k-points) and 20 s (bands at 4 k-points) on 4 vCPUs (Intel Xeon).", "Gaussian-process model of a hybrid's correction to the bands, 3 runs: 2 to 3 s each on 4 vCPUs (AMD EPYC), summing to 7 s.", "HSE06+SOC single point with band energies, 2 runs (8 atoms, 75 k-points, light settings): 2.2 min (bands at 13 k-points) and 3.1 min (bands at 18 k-points) on 16 vCPUs (Intel Xeon).", "BoltzTraP2, band interpolation and Boltzmann transport, 2 runs (8 atoms, 14 bands): 43 s (279 irreducible k-points) and 44 s (319 irreducible k-points) on 4 vCPUs (AMD EPYC).", "BoltzTraP2, band interpolation and search for valleys (8 atoms, 14 bands, 279 irreducible k-points): 3 s on 4 vCPUs (AMD EPYC).", "Together these used 1.8 vCPU-hours."]}}